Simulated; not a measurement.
{"formula": "Fe2Co5", "space_group": "P-1", "property": "electric field gradients and quadrupole couplings", "method": {"name": "r²SCAN", "program": "dft", "known_error": "In our tests on 74 crystals, none a known magnet or with a U, 83 quadrupole couplings lay typically 10% from the measured ones, but small ones can be far off, and in four salts with nearly degenerate d orbitals Fe's Mössbauer splittings were mostly 1.6 to 3 times too large."}, "notes": ["The gradients are for atoms at rest. Vzz is the tensor's principal value of largest size. A coupling is the size of eQVzz/h, for the isotope's tabulated quadrupole moment Q (Stone, IAEA, INDC(NDS)-0833, 2021). A site's number counts its element's sites in the structure's order.", "The gradients are those of the magnetic state, whose order, uneven filling of the orbitals or slight distortion can give a site a gradient or an asymmetry that the structure's symmetry forbids. Where it makes a site's atoms differ, the largest is given. An NQR line leaves out the hyperfine field of that order, which would split it.", "The remaining notes are on the crystal's structure and ground state.", "r²SCAN puts the magnetic metals Cr, Fe and Co too low in energy beside many of their compounds, so one that has been made can seem unstable, most of all where that element is among its competing phases.", "r²SCAN can give a metal moments that are too large, or that the real one lacks, and can choose the wrong order."], "caution": "Some of these results are doubtful; see the notes after them.", "values": {"sites": {"Fe": {"Vzz_1e21_V_per_m2": -1.22, "asymmetry": 0.93}, "Co1": {"Vzz_1e21_V_per_m2": -1.5, "asymmetry": 0.35, "Vzz_axis": "at 68° to its shortest bond (to Co)", "isotope": "59Co", "quadrupole_coupling_size_MHz": 15.2, "highest_NQR_line_MHz": 3.21}, "Co2": {"Vzz_1e21_V_per_m2": 0.85, "asymmetry": 0.98, "isotope": "59Co", "quadrupole_coupling_size_MHz": 8.61, "highest_NQR_line_MHz": 1.66}, "Co3": {"Vzz_1e21_V_per_m2": -1.2, "asymmetry": 0.24, "Vzz_axis": "at 34° to its shortest bond (to Fe)", "isotope": "59Co", "quadrupole_coupling_size_MHz": 12.2, "highest_NQR_line_MHz": 2.6}}}, "structure": {"cell": {"a": 2.444, "b": 6.14, "c": 6.139, "alpha": 118.18, "beta": 97.56, "gamma": 97.8}, "sites": [["Fe", "2i", 0.4226, 0.7171, 0.5715], ["Co", "1a", 0, 0, 0], ["Co", "2i", 0.1415, 0.573, 0.8568], ["Co", "2i", 0.291, 0.1447, 0.7157]], "relaxed_in": "r²SCAN", "starting_structure": "a calculated one from the Alexandria database"}, "ground_state": {"method": "r²SCAN", "program": "dft", "energy_above_hull_meV_per_atom": 48, "magnetic_order": "ferromagnetic"}, "notes_on_the_results": {"notes": ["By Löwdin's projections, Co1's d orbitals hold 7.72 electrons, and dxy + dx²−y² − (dxz + dyz)/2 − dz² is −0.06, with z along the axis of Vzz; Co2's d orbitals hold 7.72 electrons, and dxy + dx²−y² − (dxz + dyz)/2 − dz² is +0.03, with z along the axis of Vzz; Co3's d orbitals hold 7.72 electrons, and dxy + dx²−y² − (dxz + dyz)/2 − dz² is −0.03, with z along the axis of Vzz. These counts move charge from anions to cations, so they compare only between sites with like neighbours, and to about 0.03 electron. A positive imbalance makes Vzz more positive, but uneven p orbitals, which aren't counted, often outweigh it.", "At Fe, a coarser mesh of k-points may change the gradient by up to a quarter, or by 0.04 × 10²¹ V/m² where it is small.", "Where the asymmetry is near 1, Vzz's sign and axis say little.", "The remaining notes are on the crystal's structure and ground state.", "Another structure of this formula, one from Alexandria in space group C2/m, lies 37 meV per atom below the crystal."]}, "run_times": {"this_property": ["r²SCAN single point with electric field gradients, 2 runs (7 atoms, spin-polarised): 2.9 min (2,700 k-points) and 6.2 min (6,006 k-points) on 16 vCPUs (AMD EPYC).", "r²SCAN single point (7 atoms, 1,280 k-points, spin-polarised): 1.8 min on 16 vCPUs (AMD EPYC).", "Together these used 2.9 vCPU-hours."]}}